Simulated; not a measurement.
{"formula": "KNa2SbI6", "space_group": "R3", "property": "orbital make-up of the electronic states", "method": {"name": "r²SCAN+rVV10, with Löwdin's projections of the states", "program": "our DFT code", "known_error": "In our tests on 61 crystals, our DFT code and VASP agreed within 0.05 eV on a centre and 1 point on a share nine times in ten, but another choice of orbitals often changes a share by 10 to 60% of itself, and typically moves a centre by 0.1 eV, or by 0.3 for an early metal's d and 0.7 for a metal's p."}, "notes": ["Our DFT code projects the states on free atoms' orbitals, made orthogonal by Löwdin's method, and our own script averages over energy, so counts and shares are approximate.", "A shell's centre is the mean energy of the middle 80% of its filled states, over all its element's atoms, and its marks are the means around their 10% and 90% points. Its count includes its share of the bonds, so a formally empty shell has one too.", "Energies are from the valence-band top, and states are counted down to −17 eV. A shell may have gaps between its marks, so its centre is a mean and needn't be a level. Weight in a distant band can pull a mark far out, and the centre too.", "The shares of the highest filled and the lowest empty state are means over any states that are degenerate with them. Those within 0.3 eV can differ, since a flatter band nearby can outweigh that state.", "The rest of the states lies in shells that aren't named, such as most elements' outer s, or in no orbital, as between the atoms. Most metals' empty p shells aren't projected on, so their neighbours' counts and shares take in part of that weight.", "These states are calculated without spin–orbit coupling, which would split I 5p and Sb 5p.", "The remaining notes are on the crystal's structure and ground state.", "The gap of a halide in r²SCAN+rVV10 is typically 25 to 35% too narrow, by our tests.", "With spin–orbit coupling a gap in r²SCAN+rVV10 is usually too narrow, so it needn't be nearer the real one than the gap without."], "values": {"filled_shells": {"K 3p": {"electrons_per_atom": 6.0, "centre_eV": -12.9, "lower_mark_eV": -12.9, "upper_mark_eV": -12.7}, "Sb 5s": {"electrons_per_atom": 2.0, "centre_eV": -7.85, "lower_mark_eV": -11.8, "upper_mark_eV": -0.5}, "Sb 5p": {"electrons_per_atom": 2.4, "centre_eV": null, "lower_mark_eV": null, "upper_mark_eV": -2.6}, "I 5p": {"electrons_per_atom": 5.5, "centre_eV": -1.23, "lower_mark_eV": -2.8, "upper_mark_eV": -0.4}}, "shares_within_0.3_eV_of_the_valence_band_top_percent": {"I 5p": 85, "Sb 5s": 14, "the rest": 1}, "shares_within_0.3_eV_of_the_conduction_band_bottom_percent": {"Sb 5p": 54, "I 5p": 33, "the rest": 12}, "shares_of_the_highest_filled_state_percent": {"I 5p": 86, "Sb 5s": 12, "the rest": 1}, "shares_of_the_lowest_empty_state_percent": {"Sb 5p": 53, "I 5p": 31, "the rest": 15}}, "structure": {"cell": {"a": 7.98, "c": 21.913}, "sites": [["K", "3a", 0, 0, 0], ["Na", "3a", 0, 0, 0.1855], ["Na", "3a", 0, 0, 0.7022], ["Sb", "3a", 0, 0, 0.5156], ["I", "9b", 0.014, 0.3408, 0.1057], ["I", "9b", 0.0585, 0.7085, 0.2666]], "relaxed_in": "r²SCAN+rVV10", "starting_structure": "a calculated one from the Alexandria database"}, "ground_state": {"method": "r²SCAN+rVV10", "program": "our DFT code", "energy_above_hull_meV_per_atom": 42, "magnetic_order": "none"}, "notes_on_the_results": {"notes": ["Part of Sb 5p lies far down, among the s bands, which pull its lower mark down to −9.4 eV, and can pull its centre too, which comes out at −3.50 eV, so neither is given as a value.", "The highest energy at which K 3p holds most of the states is −12.83 eV, and the next band begins 0.50 eV above that."]}, "run_times": {"this_property": ["Our DFT code, r²SCAN+rVV10 single point with density of states (10 atoms, 4×4×4 k-mesh, 9×9×9 k-mesh for the density of states): 27 s on 16 vCPUs (AMD EPYC)."]}}